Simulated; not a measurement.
{"property": "core-level binding energies and their shifts (XPS)", "surface": "hydroxylated α-Al₂O₃(0001), with 15.3 bridging OH per nm²", "species": "WOF4 (tetrafluorooxotungsten), adsorbed whole. Its W is bonded to 1 O of the surface. It accepts 6 hydrogen bonds.", "series": ["Core levels after adsorption of compounds of W on hydroxylated α-Al₂O₃(0001), with 15.3 bridging OH per nm², changing the ligands", "Core levels after adsorption of WOF4 on the metals, nitrides and oxides that meet in selective deposition, changing the surface"], "slab": "The slab was cut from the bulk crystal, with 4 Al–O₃–Al layers, of which the lowest is held. Each outer Al was replaced by three H. Its back is bare and relaxed. Here its cell has 49 Al, 85 O, 21 H, W and 4 F in all, on 1.37 nm², which makes 0.73 of the added species per nm².", "definition": "A binding energy is the energy that takes one electron out of that atom's core shell, with the other electrons relaxed and the nuclei held, as in the main line of an X-ray photoelectron spectrum (XPS). It counts from the clean face's vacuum level, with the substrate's own lines held where they are on the clean face, as spectra are aligned in practice. A measured spectrum counts from the sample's Fermi level, and so lies several eV lower, so it's the distances between the lines here, the substrate's included, that compare with one. A shift is this line less the other, so that a positive one is a higher binding energy. Its initial-state part is the change in the depth of the shell's Kohn–Sham level without a hole, and its final-state part is the rest, which is negative where the hole is better screened. Satellites, multiplets and vibrations are left out.", "method": "Plane-wave PAW DFT in VASP 6.6.1, in r²SCAN, HSE06 and PBEsol, all on that one structure, with a cutoff of 450 eV, real-space projectors, Gaussian smearing of 0.05 eV, the Γ point, and the Coulomb kernel cut off across the vacuum. The PAW files are Al_GW, O, H, W_sv_GW and F. Each energy is the difference of two self-consistent total energies, with and without the hole (ΔSCF). The hole is spherical and has no spin, and the rest of the core is frozen. The runs have no spin. The electron leaves the slab. Our own classical correction turns the thin slab, with a hole in every cell, into a thick solid with one hole. It treats the hole as a charge in a layered dielectric (after Komsa and Pasquarello, Phys. Rev. Lett. 110, 095505, 2013), whose permittivity is the slab's own answer to a field in r²SCAN. With a hole the bands' fillings are held, with few or no empty bands, so VASP's warnings of too few bands and of their order are expected. The energy is minimised until a step gains under 3 meV, or for at most 16 steps (twice, if those still gain over 30), in PBEsol from the ground state's orbitals, and then in each other functional from the last one's. That aims at the state which grows out of the ground state, though where the hole pulls an empty level down, electrons can drift into it. Charges are Bader's, from critic2, and count the hole's own. They're only a rough guide to a shift, since a hole makes its atom's basin swell, and the border between two atoms of one element moves easily. So a species' gain of Bader electrons overstates what the hole draws from the slab, most of all where its atom is bonded to the surface. A bond here is a distance within about 0.4 Å of the sum of two covalent radii.", "scale": "The calculation gives only differences, so each functional is made to match one measured line of each element, which no shift depends on: W 4f7/2 at 31.4 eV from the Fermi level in tungsten (as given by the X-Ray Data Booklet), with HSE06 made to match r²SCAN on a smaller cell of it; F 1s at 694.31 eV in HF gas (as given by Beach, 1985); O 1s at 539.9 eV in H2O gas (as given by Ozaki et al., 2016); Al 2p3/2 at 72.7 eV from the Fermi level in aluminium (as given by Preobrajenski et al., 2021), with HSE06 made to match r²SCAN on AlCl3 gas instead. ", "known_errors": "Our lab check was on OH, water and small molecules on oxides, half of them on TiO₂. r²SCAN missed 14 measured shifts between two lines of one element in one sample by 0.30 eV on average, or 11% of their mean size (HSE06 by 0.31 eV and PBEsol by 0.29 eV), and by 1.1 at most, and had the right sign in 14 of the 14 of 0.2 eV or more. It missed 4 distances between lines of unlike elements by 0.34 eV on average, or 0.16% (HSE06 by 0.26 eV and PBEsol by 0.53 eV), and by 0.5 at most. That met our own marks. It had no case like this one, with such a species on this sort of substrate, so these values' errors may be larger. A transition metal's own line in a compound is less sure: r²SCAN missed 6 measured shifts of Ti, Cr, Fe and Co between gases by 0.45 eV on average, or 18% (HSE06 by 0.30 eV). The scale of W and Al is set in a metallic crystal, and carries over to other materials less well. On such scales r²SCAN's binding energies of gases were off from measurements by -0.1 to +0.1 eV for Sn, -1.2 to -0.3 eV for Ti, -1.1 to -0.3 eV for Cr, +0.3 to +0.4 eV for Fe and +0.2 to +0.9 eV for Co (at most 0.3%), and no other element was tested. A distance between such a line and another element's has that error too, and shifts between like compounds should be surer. On the molecules by which we chose the PAW files, r²SCAN's shifts differed on average from those of all-electron PySCF, whose whole core relaxes, by 0.07 eV for W (1%; 4 molecules; 0.03 eV in the final-state part alone), 0.03 eV for F (3%; 8 molecules; 0.01 eV in the final-state part alone), 0.03 eV for O (2%; 8 molecules; 0.05 eV in the final-state part alone) and 0.15 eV for Al (6%; 6 molecules; 0.09 eV in the final-state part alone). In tests on a few insulators and semiconductors, a line moved by 0.03 eV on average and 0.16 at most with the holes twice as far apart, at the same coverage (21 holes, in PBEsol); by 0.03 eV on average and 0.10 at most with a thicker slab (9 holes, in PBEsol); by 0.01 eV on average and 0.08 at most with a finer k-mesh (15 holes, in PBEsol); by 0.03 eV on average and 0.13 at most with a cutoff of 600 eV and exact projectors (9 holes, in r²SCAN). Between our thin slabs of one compound, the distance of the substrate's own lines from each other varies by up to about 0.4 eV (0.7 in SrTiO₃). No shift of a surface species from a free molecule was checked against measurements, and such a one also has the error of the face's vacuum level. The lines are for this coverage, and include the field of the species in the other cells. In three PBEsol tests outside metals, a quarter of the coverage moved a line by 0.14 to 0.37 eV, or 14 to 27% of the species' change to the vacuum level. A line also depends on its structure: bonds 0.02 Å shorter moved one molecule's Hf 4f by 0.22 eV.", "substrate": {"about": "Its own lines are of a hole on one atom near the clean slab's middle, which is only 4 Å under its outermost atoms, moved by their initial-state shifts to the mean of that element's atoms there.", "binding_energy_eV": {"Al 2p3/2": {"r²SCAN": 77.52, "HSE06": 77.42, "PBEsol": 77.28}, "O 1s": {"r²SCAN": 534.24, "HSE06": 534.16, "PBEsol": 534.34}}, "standard_deviation_of_those_atoms'_levels_in_r²SCAN_eV": {"Al": 0.13, "O": 0.04}, "electronic_permittivity_in_the_slab's_middle_in_r²SCAN": 3.1, "change_of_the_vacuum_level_from_the_clean_face's_in_r²SCAN_eV": 0.83}, "lines": [{"line": "W 4f7/2", "atom": "W1", "which_is": "W in WOF4, bonded to O and 4 F, and to O of the surface", "atoms_like_it_with_itself": 1, "bond_lengths_ang": {"O": [1.68], "F": [1.86, 1.87, 1.87, 1.89], "surface O": [2.29]}, "height_over_the_clean_face's_outermost_heavy_atom_ang": 2.6, "binding_energy_eV": {"r²SCAN": null, "HSE06": null, "PBEsol": null}}, {"line": "F 1s", "atom": "F2", "which_is": "F in WOF4, bonded to W", "atoms_like_it_with_itself": 4, "bond_lengths_ang": {"W": [1.86]}, "hydrogen_bonds": ["accepted from O, 1.91 Å from the H"], "height_over_the_clean_face's_outermost_heavy_atom_ang": 2.4, "doubt": "Its energy was slow to settle, probably as electrons drifted into a level that the hole pulls down. So every functional's value may include some or all of that transfer, and a measured line may be split, or lie higher. ", "binding_energy_eV": {"r²SCAN": 690.87, "HSE06": 690.86, "PBEsol": 690.83}, "shifts": [{"from": "free WOF4's F bonded to W", "eV": {"r²SCAN": -2.27, "HSE06": -2.29, "PBEsol": -2.3}, "initial-state_part_in_r²SCAN_eV": -1.18, "final-state_part_in_r²SCAN_eV": -1.09}], "in_r²SCAN": {"bader_charge_without_and_with_the_hole_e": [-0.63, 0.04], "species'_gain_of_bader_electrons_with_the_hole": 0.13, "range_of_the_like_atoms'_initial-state_shifts_from_this_one_eV": [-0.06, 0.02], "correction_for_the_hole's_images_already_included_eV": 2.52}}, {"line": "O 1s", "atom": "O3", "which_is": "O in WOF4, bonded to W", "atoms_like_it_with_itself": 1, "bond_lengths_ang": {"W": [1.68]}, "height_over_the_clean_face's_outermost_heavy_atom_ang": 4.3, "rerun": "So r²SCAN and HSE06 were run again from r²SCAN's own ground state, which stops sooner, with less of that transfer, and those are the values here. Where a transfer is real, the first value may be the better one. PBEsol's correction for the images takes the new dipole too. At first r²SCAN gave 536.44 eV.", "doubt": "Its energy was slow to settle, probably as electrons drifted into a level that the hole pulls down. So every functional's value may include some or all of that transfer, and a measured line may be split, or lie higher. ", "binding_energy_eV": {"r²SCAN": 536.71, "HSE06": 536.87, "PBEsol": 536.63}, "shifts": [{"from": "the substrate's own line", "eV": {"r²SCAN": 2.47, "HSE06": 2.71, "PBEsol": 2.29}, "initial-state_part_in_r²SCAN_eV": 2.99, "final-state_part_in_r²SCAN_eV": -0.52}, {"from": "free WOF4's O bonded to W", "eV": {"r²SCAN": -2.97, "HSE06": -2.94, "PBEsol": -3.05}, "initial-state_part_in_r²SCAN_eV": -1.58, "final-state_part_in_r²SCAN_eV": -1.39}], "in_r²SCAN": {"bader_charge_without_and_with_the_hole_e": [-0.77, -0.47], "species'_gain_of_bader_electrons_with_the_hole": 0.29, "correction_for_the_hole's_images_already_included_eV": 2.54}}, {"line": "O 1s", "atom": "O4", "which_is": "surface O bonded to H and Al, and to W of the species", "atoms_like_it_with_itself": 1, "bond_lengths_ang": {"H": [0.99], "Al": [1.92], "species W": [2.29]}, "hydrogen_bonds": ["donated to O, 1.99 Å from the H", "donated to O, 2.14 Å from the H"], "height_over_the_clean_face's_outermost_heavy_atom_ang": 0.3, "binding_energy_eV": {"r²SCAN": 536.06, "HSE06": 536.04, "PBEsol": 536.02}, "shifts": [{"from": "the substrate's own line", "eV": {"r²SCAN": 1.82, "HSE06": 1.88, "PBEsol": 1.68}, "initial-state_part_in_r²SCAN_eV": 1.56, "final-state_part_in_r²SCAN_eV": 0.26}], "in_r²SCAN": {"bader_charge_without_and_with_the_hole_e": [-1.45, -0.94], "correction_for_the_hole's_images_already_included_eV": 2.3}}], "agreement_of_the_functionals": {"shifts_whose_sign_they_agree_on": 4, "shifts_whose_sign_they_disagree_on": 0, "their_mean_span": "0.19 eV, or 8% of the shifts' mean size"}, "clean_face's_top_atoms'_binding_energies_in_r²SCAN_eV": ["O bonded to H and 2 Al, 0.0 Å deep: 535.89", "O bonded to 4 Al, 2.2 Å deep: 534.48"], "structure": {"about": "In Å, with z along the outward normal. The atoms with lines are numbered, and the rest of the species and the slab's nearest atoms follow.", "cell_ang": [[12.576, 0.0, 0.0], [-6.288, 10.891, 0.0], [0.0, 0.0, 21.0]], "atoms": ["W1 0.00 0.00 0.00", "F2 -0.61 -1.75 -0.19", "O3 0.00 0.04 1.68", "O4 -0.02 0.02 -2.29", "F 0.59 1.75 -0.26", "F 1.76 -0.61 -0.22", "F -1.77 0.61 -0.24", "H 0.71 0.65 -2.50", "H -2.62 -0.02 -1.79", "H -0.67 -2.79 -1.79", "Al 0.25 -1.45 -3.50", "H 1.06 2.87 -1.80", "H 2.02 -1.78 -1.80", "H -1.66 1.91 -1.76", "H 3.01 0.28 -1.79", "Al -1.62 0.65 -3.92", "O -0.92 -2.56 -2.69", "O 0.90 2.76 -2.73", "O 1.80 -1.95 -2.71", "O -1.77 2.08 -2.70", "O -2.71 -0.32 -2.70", "O 2.69 0.55 -2.65", "O 1.34 -0.47 -4.74", "O -1.13 -0.94 -4.73", "O -0.38 1.76 -4.77", "H -3.00 -2.41 -2.61", "Al 2.96 -0.94 -3.86", "Al -0.65 3.24 -3.53", "H -1.64 -4.81 -1.78"]}, "run_times": ["the ground state of a slab in VASP, in PBEsol and then r²SCAN and then HSE06, with its answer to a field (160 atoms): 2,238 s on 16 vCPUs (Intel Xeon).", "a core hole of a slab in VASP, in PBEsol and then r²SCAN and then HSE06, 4 runs (160 atoms): 1,298 to 1,796 s each on 16 vCPUs (AMD EPYC, Intel Xeon).", "a core hole of a slab in VASP, in r²SCAN and then HSE06 (160 atoms): 2,286 s on 16 vCPUs (AMD EPYC)."]}